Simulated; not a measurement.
{"formula": "Ba3Fe3TaSi2O14", "space_group": "P321", "property": "surface energy and band edges", "of": {"face": "(1 0 -1 1)", "terminations": ["Fe, with BaO at 0.26 Å beneath it as cut", "BaO, with 2 O at 0.47 Å beneath it as cut"]}, "method": {"name": "r²SCAN+U (U = 2.5 eV on Fe) on a slab", "program": "dft"}, "notes": ["The cut breaks 10.2 Ba–O (2.75 to 3.03 Å) and 5.1 Fe–O (1.87 to 1.91 Å) bonds per nm², for the two new faces together.", "The slab's two sides differ, so its energy and stress are their means, and any pair of numbers is in the order of the terminations.", "With a U, the d or f electrons at a face may have several states, and no other was sought.", "The slab is bare and stoichiometric. A learned potential (PET-OMat) chose its cut and starting positions, from which r²SCAN+U relaxed it, with its middle held.", "The values leave out spin–orbit coupling.", "The remaining notes are on the crystal's structure and ground state.", "In our tests on oxides, the gap in r²SCAN with a U missed measured ones by 0.5 eV on average, and was about as often too wide as too narrow.", "r²SCAN+U can choose the wrong magnetic order, or give one to a crystal that really has none."], "caution": "Some of these results are doubtful; see the notes after them.", "values": {"mean_surface_energy_J_per_m2": null, "ionisation_energy_eV": null, "electron_affinity_eV": null}, "structure": {"cell": {"a": 8.58, "c": 5.248}, "sites": [["Ba", "3e", 0.4321, 0, 0], ["Fe", "3f", 0.7477, 0, 0.5], ["Ta", "1a", 0, 0, 0], ["Si", "2d", "1/3", "2/3", 0.5231], ["O", "2d", "1/3", "2/3", 0.2187], ["O", "6g", 0.101, 0.2158, 0.2233], ["O", "6g", 0.177, 0.7017, 0.6473]], "relaxed_in": "r²SCAN+U (U = 2.5 eV on Fe)", "starting_structure": "a calculated one from the Materials Project", "slab": {"atoms": 69, "thickness_A": 12.9, "surface_cell": {"a": 8.58, "b": 10.06, "gamma": 64.8}}}, "ground_state": {"method": "r²SCAN+U", "program": "dft", "energy_above_hull_meV_per_atom": 0, "magnetic_order": "ferrimagnetic", "kind_of_order_is_decided_in_this_method": false}, "notes_on_the_results": {"notes": ["The slab, or the cell that it's set against, may not have kept the crystal's state of spins and orbitals, since the slab has under a quarter of that cell's gap. So its figures are unreliable, and none is given as a value.", "The remaining notes are on the crystal's structure and ground state.", "The magnetic order is undecided, since most of the net moment is that of Fe spins, alone or in chains or layers, on which the other spins' couplings largely cancel, and no order was obtained that differs only in that these alternate.", "A non-collinear magnetic order, of which none was calculated, is likely to be lower."], "on_the_method": {"known_error": "None applies, since it gives no value."}}, "run_times": {"this_property": ["The learned potential PET-OMat, first guess at the structure, which DFT may not use (23 atoms): 9 s on 4 vCPUs (Intel Xeon).", "The learned potential PET-OMat, screening and relaxations of candidate slabs, 4 runs: from 80 s (at most 96 atoms, 1 face) to 6.1 min (at most 96 atoms, 9 faces) on 16 vCPUs (Intel Xeon), summing to 13 min.", "r²SCAN+U relaxation in a fixed cell, 5 runs (spin-polarised, cell with vacuum): from 71 s (46 atoms, 8 k-points, 7 steps) to 20 min (69 atoms, 8 k-points, 30 steps) on 16 vCPUs (AMD EPYC), summing to 42 min.", "r²SCAN+U single point, 16 runs (spin-polarised): from 16 s (23 atoms, 48 k-points) to 10 min (115 atoms, 8 k-points, cell with vacuum) on 16 vCPUs, summing to 57 min.", "r²SCAN+U single point, 2 runs (115 atoms, spin-polarised, cell with vacuum): 16 min (42 k-points) and 53 min (44 k-points) on 32 vCPUs (AMD EPYC).", "r²SCAN+U single point with band energies, 3 runs (spin-polarised): from 17 s (23 atoms, 36 k-points, bands at 1 k-point) to 14 min (115 atoms, 12 k-points, bands at 22 k-points, cell with vacuum) on 16 vCPUs (AMD EPYC), summing to 18 min.", "HSE06 single point with band energies (23 atoms, 36 k-points, bands at 2 k-points, spin-polarised): 1.9 min on 16 vCPUs (AMD EPYC).", "HSE06 single point, unfinished (69 atoms, 8 k-points, spin-polarised, cell with vacuum): 5.0 h on 32 vCPUs (AMD EPYC).", "Together these used 232 vCPU-hours.", "These runs were for 4 cuts of its faces together."]}}